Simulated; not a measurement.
{"formula": "SrLaAgTeS2", "space_group": "Cmcm", "property": "spin–orbit splittings at the band edges", "method": {"name": "r²SCAN with spin–orbit coupling", "program": "dft", "known_error": "In our tests on 11 semiconductors with no atom heavier than tellurium, r²SCAN's split-off energies were typically 5% under the measured ones (in Carrier and Wei, arXiv:cond-mat/0403409), while its gaps are usually too narrow, and its spin splittings have had only one test against measurement (Sakano et al., arXiv:1205.3005)."}, "notes": ["The bands, and so the gap, were made self-consistent with spin–orbit coupling, with no atom moved.", "The crystal has an inversion, which with time reversal keeps every level twofold, so no band's spins are split.", "Coordinates of k are in the reciprocal axes of the conventional cell.", "The remaining notes are on the crystal's structure and ground state.", "r²SCAN+rVV10 puts Cu's and Ag's filled d levels too high, so such a compound's gap is typically 0.6 to 1.1 eV too narrow, and can close."], "values": {"r²SCAN_gap_without_the_coupling_eV": 1.5, "r²SCAN_gap_with_the_coupling_eV": 1.45, "valence_top_at": "zone-boundary point k = (0, 1, 0)", "conduction_bottom_at": "near k = (0, 0.83, 0)", "valence_spin_splitting_meV": 0, "valence_spin_splitting_coefficient_α_eV_Å": 0, "conduction_spin_splitting_meV": 0, "conduction_spin_splitting_coefficient_α_eV_Å": 0}, "structure": {"cell": {"a": 4.2, "b": 14.276, "c": 11.504}, "sites": [["Ag", "4c", 0, 0.4872, 0.25], ["Sr", "4c", 0, 0.7898, 0.25], ["La", "4a", 0, 0, 0], ["Te", "4c", 0, 0.1123, 0.25], ["S", "8f", 0, 0.3748, 0.0802]], "relaxed_in": "r²SCAN+rVV10", "starting_structure": "a calculated one from the Open Quantum Materials Database"}, "ground_state": {"method": "r²SCAN+rVV10", "program": "dft", "energy_above_hull_meV_per_atom": 128, "magnetic_order": "none"}, "notes_on_the_results": {"notes": ["Without the coupling, neither edge is a threefold level that lies clear of the other bands, so no split-off energy is given."]}, "run_times": {"this_property": ["r²SCAN single point, 2 runs (12 atoms): 10 s (24 k-points) and 14 s (108 k-points) on 4 vCPUs (AMD EPYC).", "r²SCAN single point with band energies (12 atoms, 24 k-points, bands at 57 k-points): 15 s on 16 vCPUs (AMD EPYC).", "r²SCAN single point with band energies, 2 runs (12 atoms, 24 k-points): 10 s (bands at 8 k-points) and 13 s (bands at 4 k-points) on 4 vCPUs (AMD EPYC).", "r²SCAN+SOC single point with band energies (12 atoms, 24 k-points, with a search for the band edges over many further k-points): 16 s on 16 vCPUs (AMD EPYC).", "Together these used 11 vCPU-minutes."]}}